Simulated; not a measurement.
{"formula": "Zr2Pt2In", "space_group": "P4_2/mnm", "property": "optical response and colour of a metal", "method": {"name": "r²SCAN", "program": "dft", "known_error": "In our tests on 21 metals, its reflectance near 633 nm missed the measured one by 4 percentage points in the median, but by 19 to 28 in copper, TiN and AuAl₂, and in an earlier test by 38 in VN."}, "notes": ["The spectrum is that of independent particles, without local fields or spin–orbit coupling. The free electrons' damping isn't calculated, but taken as 0.1 eV. The transitions between bands are smeared by 0.1 eV, and their lifetimes, which would smooth peaks and dips, are left out.", "A reflectance is a flat surface's at normal incidence, and the colour is that of its mirror reflection in daylight. They and ε are means over polarisations. The film is free-standing and has that mean ε, and the sunlight is AM1.5G. The sphere is far smaller than the wavelength, and a value for a range is a mean over photon energy.", "The lowest plasmon is taken as the first energy at which ε₁ rises through zero with an ε₂ under 2, or under 5 if that zero is sharp. The strongest peak of energy loss can lie far higher. Over 8 eV ε₁ often grazes zero, so the plasmon can be many eV wide, and another zero could have counted. Its energy hasn't been tested against measurement."], "structure": {"cell": {"a": 7.524, "c": 6.861}, "sites": [["Zr", "4f", 0.1521, 0.1521, 0], ["Zr", "4g", 0.3152, 0.6848, 0], ["Pt", "8j", 0.3691, 0.3691, 0.2176], ["In", "4d", 0, 0.5, 0.25]], "relaxed_in": "r²SCAN", "starting_structure": "a guess, made by putting other elements into a known structure and scaling its cell"}, "values": {"unscreened_plasma_energy_of_free_electrons_eV": 3.32, "least_unscreened_plasma_energy_over_polarisations_eV": 2.47, "polarisation_of_plasmon_and_onset": "along c", "lowest_plasmon_eV": 13.22, "interband_onset_eV": null, "reflectance_percent": {"450 nm": 52, "550 nm": 53, "633 nm": 51, "650 nm": 51}, "permittivity_at_633_nm": {"ε1": 4.8, "ε2": 22}, "interband_ε2": {"0.5 eV": 51, "0.75 eV": 43, "1 eV": 38, "1.25 eV": 34, "1.5 eV": 26, "2 eV": 22, "3 eV": 16, "5 eV": 11}, "colour_CIELAB": {"L*": 78, "a*": -1, "b*": 1, "C*": 1}, "sunlight_absorbed_by_an_opaque_piece_percent": 43, "daylight_through_a_10_nm_film_percent": 21, "width_of_hyperbolic_range_eV": 0.0, "absorption_of_a_small_sphere_in_water_um2_per_um3": {"400 to 700 nm": 13, "700 to 1350 nm": 4.9}, "mean_interband_ε2_from_800_to_2500_nm": 38}, "ground_state": {"method": "r²SCAN", "program": "dft", "energy_above_hull_meV_per_atom": 0, "magnetic_order": "none"}, "notes_on_the_results": {"notes": ["The free electrons' plasma energy is 3.32 eV (2.5 across c and 4.6 along c). The plasmon is given for light polarised along c, where the crystal conducts best. That polarisation's ε₁ first rises through zero at 1.82 eV, but with an ε₂ of 13 that is too damped to count as a plasmon. The lowest zero that is sharp, or has little loss, is the plasmon at 13.22 eV.", "For light polarised along c, the ε₂ of the transitions between bands is already over 1 at 0.3 eV, the lowest energy that is looked at, so no onset is given. A clear window, in which it stays under 1 just above the plasmon, is looked for only where the plasmon lies under 5 eV.", "At 633 nm, depending on the polarisation, it reflects 54% across c and 45% along c, a contrast of 9 points.", "The absorption of a small sphere of it in water has no strong, clear peak between 0.5 and 5 eV, but rises to 46 μm² per μm³ by 5 eV. The sphere's plasmon needs ε₁ near −3.5 and a small ε₂.", "From 0.43 eV to 1.81 eV, ε₁ is negative for one polarisation and positive for another, and that is the widest of several such stretches. But to count as hyperbolic it has to be larger in size than ε₂ in both, and no such range is 0.05 eV wide. Within that stretch it comes nearest at 0.56 eV, where ε is 15 + 53i across c and −59 + 65i along c."]}, "run_times": {"this_property": ["r²SCAN single point with independent-particle optics (20 atoms, 144 k-points, 36-point k-mesh for the optics, 340 bands, k·p interpolation between the k-points): 4.6 min on 4 vCPUs (Intel Xeon)."]}}